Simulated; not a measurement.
{"formula": "Ta2CSeS", "space_group": "P3m1", "property": "relaxed structure and formation energy", "method": {"name": "r²SCAN+rVV10", "program": "dft", "known_error": "On layered crystals in our tests, it missed measured formation enthalpies by 0.08 eV per atom and volumes by 1.9% on average. Its competing phases and elements may have used one too. Put on one zero, their energies agreed within 0.13 meV per atom in nine of ten, but about one magnetic run in fifty ended in another state."}, "notes": ["A learned potential took the relaxation's first steps, and DFT finished it. No distortion of lower symmetry was looked for, except any that an order of spins or orbitals brings, so the crystal may be unstable against one.", "The values with spin–orbit coupling rest on a further run, with no atom moved. All the others leave it out.", "The hull is built from a list of measured and predicted phases of these elements, in the same method. Most of those were relaxed by a learned potential and then loosely by DFT, which in a few left the potential's cell as it was.", "In our tests the cohesive energies of 22 transition metals missed by 0.4 eV per atom on average, and a compound carries its elements' errors in proportion.", "The states at the Fermi level are averaged over about 0.1 eV.", "A label such as Ta1 counts that element's sites, in the structure's order.", "Our list of phases has no other structure of this formula, so none was compared."], "values": {"formation_energy_eV_per_atom": -0.999, "energy_above_hull_meV_per_atom": 6, "cohesive_energy_eV_per_atom": 7.03, "band_gap_eV": 0.0, "states_at_fermi_level_per_eV_per_atom": 0.19, "unenhanced_sommerfeld_coefficient_mJ_per_K2_per_mol_of_atoms": 0.45, "density_g_per_cm3": 9.7, "volume_Å3_per_atom": 16.6, "magnetic_order": "none", "formation_energy_with_spin_orbit_eV_per_atom": -0.994, "band_gap_with_spin_orbit_eV": 0.0, "states_at_fermi_level_with_spin_orbit_per_eV_per_atom": 0.19, "dimensions_of_bonding": 2, "is_polar": true, "nearest_neighbours_Å": {"Ta–C": 2.22, "Ta–S": 2.49, "Ta–Se": 2.61}, "neighbours": {"Ta1": "3 C at 2.24 Å, 3 S at 2.49 Å and 3 Ta at 3.01 Å [TaC₃S₃ octahedron, angles 83 to 95°]", "Ta2": "3 C at 2.22 Å, 3 Se at 2.61 Å and 3 Ta at 3.01 Å [TaC₃Se₃ octahedron, angles 78 to 96°]", "C": "6 Ta (3 at 2.22 and 3 at 2.24 Å)", "Se": "3 Ta at 2.61 Å", "S": "3 Ta at 2.49 Å"}, "lowest_mixture_of_other_formulas": [{"formula": "Ta2CS2", "space_group": "P3m1", "share_of_atoms": 0.5, "formation_energy_eV_per_atom": -1.096, "structure_is_from": "our own calculations"}, {"formula": "Ta2CSe2", "space_group": "R-3m", "share_of_atoms": 0.5, "formation_energy_eV_per_atom": -0.916, "structure_is_by_analogy": true}], "energy_above_that_mixture_meV_per_atom": 6}, "structure": {"cell": {"a": 3.294, "c": 8.833}, "sites": [["Ta", "1a", 0, 0, 0], ["Ta", "1b", "1/3", "2/3", 0.2635], ["C", "1c", "2/3", "1/3", 0.1338], ["Se", "1a", 0, 0, 0.4661], ["S", "1b", "1/3", "2/3", 0.8188]], "relaxed_in": "r²SCAN+rVV10", "before_relaxation": {"source": "a calculated one from the Open Quantum Materials Database", "space_group": "P3m1", "cell": {"a": 3.307, "c": 9.694}, "sites": [["Ta", "1a", 0, 0, 0], ["Ta", "1b", "1/3", "2/3", 0.2411], ["C", "1c", "2/3", "1/3", 0.1228], ["Se", "1a", 0, 0, 0.4286], ["S", "1b", "1/3", "2/3", 0.8334]]}}, "notes_on_the_results": {"notes": ["Through its 3 C and 3 S, Ta1 shares edges with 9 Ta, and corners with 3 Ta (Ta–C–Ta 179°). Through its 3 C and 3 Se, Ta2 shares edges with 9 Ta, and corners with 3 Ta (Ta–C–Ta 179°).", "The strongest bonds, judged by their lengths, form layers, and the shortest contact between those is Se–S at 3.65 Å.", "The formation energy is relative to bcc Ta, graphite, trigonal Se and orthorhombic S₈.", "No lower state came from starting with parallel spins.", "Its electrons could fill whole bands, but these overlap the next by at least 1.07 eV."]}, "run_times": {"relaxation_and_ground_state": ["The learned potential PET-MAD, first guess at the structure, which DFT may not use (5 atoms): 13 s on 4 vCPUs (AMD EPYC).", "r²SCAN+rVV10 single point, 4 runs (5 atoms): from 6 s (144 k-points, spin-polarised) to 12 s (432 k-points, spin-polarised, light settings) on 4 vCPUs (AMD EPYC), summing to 38 s.", "r²SCAN+rVV10 relaxation (5 atoms, 484 k-points, 7 steps): 22 s on 4 vCPUs (AMD EPYC).", "r²SCAN+rVV10 relaxation (5 atoms, 1,125 k-points, 5 steps): 12 s on 16 vCPUs (AMD EPYC).", "r²SCAN+rVV10 single point with band energies (5 atoms, 576 k-points, bands at 323 k-points): 10 s on 16 vCPUs (AMD EPYC).", "r²SCAN+rVV10 single point with density of states (5 atoms, 243 k-points, 1,944-point k-mesh for the density of states): 17 s on 4 vCPUs (AMD EPYC).", "r²SCAN+rVV10+SOC single point with density of states (5 atoms, 243 k-points, 1,944-point k-mesh for the density of states): 14 s on 16 vCPUs (AMD EPYC).", "Together these used 16 vCPU-minutes."]}}